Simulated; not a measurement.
{"formula": "Ba2UF8", "space_group": "I4/mmm", "property": "effective masses", "method": {"name": "r²SCAN+U without spin–orbit coupling or phonons, as the bare bands' conductivity masses, averaged over each edge's carriers at 300 K", "program": "The DFT code and BoltzTraP2 26.3.1"}, "notes": ["A carrier's mass is the harmonic mean over directions.", "The distance to the next band is the least at one k-point, among the states within 0.1 eV of the edge.", "The masses are averaged over magnetic domains.", "A density-of-states mass is that of one band with both spins which would hold as many carriers.", "The moments are held in their order, which a real crystal may have lost at 300 K. Another order, even of nearly the same energy, can halve or double a heavy mass.", "Values are capped at 50 mₑ. A heavier mass is only rough, and the interpolation's noise can make it far too light.", "These masses can depend strongly on the U, and with the same U two codes differed by a quarter in one of our tests. Real carriers in such a crystal may hop as small polarons, which are left out.", "In reality an actinide's 5f bands are much changed by spin–orbit coupling and by correlation, which are left out, so the figures for any edge that is made of them are only a rough guide.", "Coordinates of k are in the reciprocal axes of the conventional cell.", "The remaining notes are on the crystal's structure and ground state.", "The ground state's moments on uranium are the spins alone, without the orbital moments that spin–orbit coupling brings. The real moments on uranium, and their order, may be quite different, or they may vanish.", "An order of f orbitals can distort a crystal far more here than it really does.", "In our tests on UO₂, CeO₂ and CeF₃, the gap in r²SCAN+U was about 1 to 3 eV too narrow (against the measured gaps in Chen and Kaltsoyannis, J. Phys. Chem. C 126, 11426, 2022; Lukens et al., Chemical Science, 2023; and Itoh et al., Journal of Luminescence, 2009).", "With spin–orbit coupling a gap in r²SCAN+U is usually too narrow, so it needn't be nearer the real one than the gap without.", "r²SCAN+U can choose the wrong magnetic order, or give one to a crystal that really has none."], "caution": "Some of these results are doubtful; see the notes after them.", "values": {"electron_mass_mₑ": "over 50", "electron_masses_by_direction_mₑ": {"in the ab plane": "over 50", "along c": "over 50"}, "electron_density_of_states_mass_mₑ": 29, "effective_density_of_conduction_states_at_300_K_per_cm3": 3.8e+21, "conduction_bottom_at": "zone-boundary point k = (0.5, 0, 0.5)", "distance_to_the_next_conduction_band_of_its_spin_eV": 0.0, "distance_to_the_conduction_bottom_of_the_other_spin_eV": 1.09, "hole_mass_mₑ": "over 50", "hole_masses_by_direction_mₑ": {"in the ab plane": "over 50", "along c": "over 50"}, "hole_density_of_states_mass_mₑ": 28, "effective_density_of_valence_states_at_300_K_per_cm3": 3.8e+21, "valence_top_at": "zone-boundary point k = (0, 0, 1)", "distance_to_the_next_valence_band_of_its_spin_eV": 0.05, "distance_to_the_valence_top_of_the_other_spin_eV": "over 3"}, "structure": {"cell": {"a": 6.306, "c": 11.187}, "sites": [["Ba", "4d", 0, 0.5, 0.25], ["U", "2a", 0, 0, 0], ["F", "16m", 0.2082, 0.2082, 0.1213]], "relaxed_in": "r²SCAN+U (U = 1 eV on uranium)", "starting_structure": "a calculated one, made by putting other elements into a structure from the Materials Project or the Crystallography Open Database and relaxing it with the learned potential PET-OMat"}, "ground_state": {"method": "r²SCAN+U", "program": "dft", "energy_above_hull_meV_per_atom": 48, "magnetic_order": "ferromagnetic", "kind_of_order_is_decided_in_this_method": false}, "notes_on_the_results": {"notes": ["Electrons, whose edge lies at the zone-boundary point k = (0.5, 0, 0.5): 210 mₑ in the ab plane and 160 along c, with a harmonic mean of 190. Their density-of-states mass, that of one band with both spins which would hold as many carriers as all their valleys do, is 28.5 mₑ. At the edge's own wavevector, the next band of its spin lies 0.04 eV higher. Among the states within 0.1 eV of the edge, that vertical distance falls to zero. The other spin's edge lies about 1.09 eV higher.", "The valence band comes within 0.02 eV of its top at the zone-boundary point k = (0.5, 0, 0.5) too.", "Holes, whose edge lies at the zone-boundary point k = (0, 0, 1): 800 mₑ in the ab plane and 650 along c, with a harmonic mean of 740. Their band comes within 0.02 eV of that edge at the zone-boundary point k = (0.5, 0, 0.5), where the gap counts as direct. Their density-of-states mass, that of one band with both spins which would hold as many carriers as all their valleys do, is 28.5 mₑ. At the edge's own wavevector, the next band of its spin lies 0.08 eV lower. Among the states within 0.1 eV of the edge, that vertical distance falls to about 0.05 eV. The other spin's edge lies about 3.25 eV lower.", "The gap of these bands, 1.94 eV, is well under HSE06's, 3.53, so their edges may be other states than the real ones, or have other shapes.", "The remaining notes are on the crystal's structure and ground state.", "The crystal lies 48 meV per atom above another structure of this formula, one from Alexandria in space group C2/m.", "The magnetic order is undecided, since the lowest states are too close to rank with confidence.", "An order of the f orbitals strains the crystal by up to 1.2% and shifts atoms by up to 0.03 Å, which is averaged out in the structure that is given."], "on_the_method": {"known_error": "We have no test on magnets or on bands as narrow as its electrons' and holes', whose masses depend strongly on the functional and the U, and whose real carriers often hop as small polarons."}}, "run_times": {"this_property": ["r²SCAN+U single point with band energies, 4 runs (11 atoms, 180 k-points, spin-polarised): from 30 s (bands at 72 k-points) to 50 s (bands at 320 k-points) on 16 vCPUs (AMD EPYC), summing to 2.6 min.", "BoltzTraP2, band interpolation and Boltzmann transport (11 atoms, 4 bands, 72 irreducible k-points): 4 s on 4 vCPUs (AMD EPYC).", "Together these used 42 vCPU-minutes."]}}